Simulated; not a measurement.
{"formula": "Nb4CuSi", "space_group": "P4/mcc", "property": "orbital make-up of the electronic states", "method": {"name": "r²SCAN, with Löwdin's projections of the states", "program": "our DFT code", "known_error": "In our tests on 61 crystals, our DFT code and VASP agreed within 0.05 eV on a centre and 1 point on a share nine times in ten, but another choice of orbitals often changes a share by 10 to 60% of itself, and typically moves a centre by 0.1 eV, or by 0.3 for an early metal's d and 0.7 for a metal's p."}, "notes": ["Our DFT code projects the states on free atoms' orbitals, made orthogonal by Löwdin's method, and our own script averages over energy, so counts and shares are approximate.", "A shell's centre is the mean energy of the middle 80% of its filled states, over all its element's atoms, and its marks are the means around their 10% and 90% points. Its count includes its share of the bonds, so a formally empty shell has one too.", "Energies are from the Fermi level, and states are counted down to −12 eV, or −17 for Nb 4d and Si 3p. A shell may have gaps between its marks, so its centre is a mean and needn't be a level. Weight in a distant band can pull a mark far out, and the centre too.", "Densities of states are of both spins, and are converged to about 5%, except beside narrow peaks and in dips. Those at the Fermi level are averaged over about 0.1 eV, so beside a steep edge they take in its tail.", "The rest of the states lies in shells that aren't named, such as most elements' outer s, or in no orbital, as between the atoms. Most metals' empty p shells aren't projected on, so their neighbours' counts and shares take in part of that weight."], "values": {"filled_shells": {"Nb 4d": {"electrons_per_atom": 4.3, "centre_eV": -1.99, "lower_mark_eV": -4.6, "upper_mark_eV": -0.4}, "Cu 3d": {"electrons_per_atom": 9.5, "centre_eV": -3.76, "lower_mark_eV": -4.4, "upper_mark_eV": -2.4}, "Si 3p": {"electrons_per_atom": 2.8, "centre_eV": -3.8, "lower_mark_eV": -7.2, "upper_mark_eV": -1.5}}, "states_at_the_fermi_level_per_eV_per_atom": 0.85, "mean_states_per_eV_per_atom_in_ranges_from_the_fermi_level": {"−1.5 to 0 eV": 0.98, "−0.3 to 0 eV": 0.94, "0 to 0.3 eV": 0.74, "0 to 1.5 eV": 0.68}, "shares_at_the_fermi_level_percent": {"Nb 4d": 81, "Cu 3d": 5, "Si 3p": 2, "the rest": 11}, "states_at_the_fermi_level_per_eV_per_atom_of_its_element": {"Nb 4d": 1.04, "Cu 3d": 0.28, "Si 3p": 0.11}}, "structure": {"cell": {"a": 6.209, "c": 5.029}, "sites": [["Nb", "8m", 0.1591, 0.3416, 0], ["Cu", "2a", 0, 0, 0.25], ["Si", "2c", 0.5, 0.5, 0.25]], "relaxed_in": "r²SCAN", "starting_structure": "a calculated one from the Materials Project"}, "ground_state": {"method": "r²SCAN", "program": "our DFT code", "energy_above_hull_meV_per_atom": 52, "magnetic_order": "none"}, "notes_on_the_results": {"notes": ["Within 1.5 eV of the Fermi level the density of states, per eV and atom and averaged over about 0.1 eV, is highest (1.43) at −1.45 eV. It stays above half of that from −2.38 to +0.18 eV. Within 1.5 eV of the Fermi level it is lowest (0.50) at +0.90 eV."]}, "run_times": {"this_property": ["Our DFT code, r²SCAN single point with density of states (12 atoms, 252 k-points, 1,573-point k-mesh for the density of states): 19 s on 16 vCPUs (AMD EPYC)."]}}